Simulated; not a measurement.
{"formula": "GdBiOSe2", "space_group": "P4/nmm", "property": "refractive index and optical absorption", "method": {"name": "r²SCAN+rVV10 by independent particles, moved to HSE06's gap, without excitons, local fields, phonons or spin–orbit coupling", "program": "dft", "known_error": "In our test on PbTe, whose gap spin–orbit coupling nearly closes, this method falsely made it a solar cell of 28% efficiency."}, "notes": ["Spin–orbit coupling, which is left out, may change the gap and this spectrum.", "The onsets share the error of HSE06's gap. In our tests on 56 compounds of Tl, Pb or Bi, HSE06 without spin–orbit coupling missed the measured gap by 0.5 eV on average, and was usually too wide.", "Coordinates of k are in the reciprocal axes of the conventional cell.", "The remaining notes are on the crystal's structure and ground state.", "The ground state's two gaps alone don't show whether spin–orbit coupling has inverted the bands.", "Without spin–orbit coupling, the gap in r²SCAN+rVV10 of a compound of Pb, Bi or Po can be far wider than the real one, as it is in PbTe and Bi₂Te₃.", "With spin–orbit coupling a gap in r²SCAN+rVV10 is usually too narrow, unless the bands are inverted, so it needn't be nearer the real one than the gap without.", "r²SCAN+rVV10 can choose the wrong magnetic order, or give one to a crystal that really has none."], "caution": "Some of these results are doubtful; see the notes after them.", "structure": {"origin_choice": 2, "cell": {"a": 4.017, "c": 14.632}, "sites": [["Gd", "2c", 0.25, 0.25, 0.0762], ["Bi", "2c", 0.25, 0.25, 0.6388], ["O", "2a", 0.75, 0.25, 0], ["Se", "2c", 0.25, 0.25, 0.4003], ["Se", "2c", 0.25, 0.25, 0.8192]], "relaxed_in": "r²SCAN+rVV10", "starting_structure": "a calculated one from the Open Quantum Materials Database"}, "values": {"refractive_index_at_long_wavelengths": 3.8, "electronic_permittivity": 14.8, "refractive_index_at_589_nm": 3.97, "refractive_index_at_589_nm_by_polarisation": {"across c": 4.21, "along c": 3.49}, "birefringence_at_long_wavelengths": 1.245, "birefringence_at_589_nm": 0.717, "abbe_number": null, "onset_of_direct_absorption_at_1_per_μm_eV": 1.02, "onset_above_band_gap_eV": 0.02, "onset_of_direct_absorption_at_10_per_μm_eV": 1.4, "direct_absorption_at_589_nm_per_μm": 67, "efficiency_of_an_ideal_solar_cell_0.5_μm_thick_by_direct_absorption_percent": 30.6}, "ground_state": {"method": "r²SCAN+rVV10", "program": "dft", "energy_above_hull_meV_per_atom": 40, "magnetic_order": "antiferromagnetic"}, "notes_on_the_results": {"notes": ["Spin–orbit coupling takes much of r²SCAN+rVV10's gap, so this spectrum, which lacks it, may be far from the real one.", "Every transition is moved up by 0.14 eV, which makes the least direct gap 1.02 eV, as in HSE06. That is also its band gap, to within 0.02 eV.", "The transition across r²SCAN+rVV10's least direct gap, at a point near k = (0.46, 0, 0), is allowed: its Kane energy 2|p|²/m is 1.98 eV, as a mean over polarisations (3.0 across c and 0.00 along c).", "Some polarisation reaches 1 per μm at 1.02 eV, and at 1.65 eV all of them do, a spread of 0.63 eV. By axis, it is first reached at 1.02 eV across c and 1.65 eV along c.", "Up to 8 eV, the mean ε₂, smoothed by 0.1 eV, has peaks of 24 at 2.0 eV and 11 at 4.2 eV.", "Light of 589 nm lies above the direct gap, so the index there is the real part of a complex one, which we haven't tested and which can change fast with the wavelength. The mean index doesn't rise from 656 nm to 486, where it is 4.72 and 3.08, so it has no Abbe number.", "The mean indices, the absorption, its onsets and the efficiency are from n and k averaged over the three principal polarisations, whose permittivities are the eigenvalues of the complex tensor. The electronic permittivity is the mean of those eigenvalues in the static limit, and so needn't be the mean index squared. At 589 nm the three polarisations have indices of 3.49, 4.21 and 4.21, and coefficients 4πk/λ of 5.6, 97 and 97 per μm. Where the polarisations differ much, a real film or powder can be far from their mean, depending on its grains' size and orientation. Strong transitions at lower photon energies push at least one polarisation's ε₁ near or below zero there. Local fields and those transitions' lifetimes would move and weaken that resonance, so the values at this wavelength are only rough.", "Sunlight (AM1.5G) offers 48.0 mA/cm² above the band gap of 1.00 eV, of which a film 500 nm thick on a mirror, with no reflection at its front, absorbs 46.6. With only the radiative loss of a perfect absorber with that gap, a film's efficiency would be 30.6%.", "In a magnet one shift for all transitions is crude, and those within an ion's own shell, which colour many such crystals, are missing. Local fields would lower the index and the absorption most for light polarised perpendicular to its layers. In our tests on four layered semiconductors, that index less the one within the layers was 0.2 to 0.6 too high, so a large birefringence may be half the real one, and a small one many times too small or of the wrong sign. With Bi, spin–orbit coupling could lower the edge by anything from almost nothing to about 1.2 eV, and no value from this spectrum is corrected for that. If p, d or f levels of Bi form a band edge, spin–orbit coupling mixes them, which can shrink the spread between polarisations. r²SCAN+rVV10 misplaces the f levels of Gd, so the transitions from or to them are unreliable."]}, "run_times": {"this_property": ["HSE06 single point with band energies (10 atoms, 36 k-points, bands at 5 k-points, spin-polarised): 54 s on 16 vCPUs (Intel Xeon).", "PBEsol+U single point (10 atoms, 16 k-points, spin-polarised): 9 s on 4 vCPUs (Intel Xeon).", "HSE06 single point (10 atoms, 36 k-points, spin-polarised): 42 s on 16 vCPUs (Intel Xeon).", "r²SCAN+rVV10 single point with independent-particle optics (10 atoms, 243 k-points, 139 bands, k·p interpolation between the k-points, spin-polarised): 85 s on 16 vCPUs (Intel Xeon).", "r²SCAN+rVV10 single point with independent-particle optics (10 atoms, 243 k-points, 1 k-point for the optics, 40 empty bands, spin-polarised): 64 s on 16 vCPUs (Intel Xeon).", "Together these used 66 vCPU-minutes."]}}